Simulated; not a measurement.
{"material": "amorphous SiO₂/largely crystalline HfO₂ with an oxide layer of 50% La and 50% Nb, at 10.9×10¹⁴ cations/cm²", "family": "thinner and thicker dipole layers between amorphous silica and largely crystalline hafnia", "design": {"dopant": "La", "codopant": "Nb", "share": 50, "cations": 12}, "added_cations_1e14_per_cm2": {"La": 5.44, "Nb": 5.44}, "method": "Learned potentials made this structure. NEP89 quenched the two films, and PET-MAD relaxed them, and then, with every mass set to 25 u, melted the middle of the stack at 5000 K, held it at 3200 K for 4.5 ps, cooled it to 1400 K in 9 ps and then to 100 K, and relaxed it. r²SCAN at 500 eV (PAW, Γ point, dipole correction) then relaxed it for up to 12 steps, towards 0.12 eV/Å. Atoms tagged 0 stayed where the potentials put them, and those tagged 2 moved as one body. The undoped stacks' and crystalline oxides' values were calculated beforehand in the DFT code, with the same PAW files. A threshold shift is the vacuum step of a blank, which is the same stack with a layer of HfO₂, less this stack's. The blank's layer has as many cations as this one. What HSE06 adds to the blank is taken from a blank with eight. No cell was tested for whether bonds still join the silica to the hafnia.", "check_against_measurements": "At this dose the method failed its check. With La, Al and Y, mean shifts from the blank were 0.37 V off, where predicting no shift gives 0.29, though the three came out in the measured order. From the stack with no layer, which wasn't the check's zero, they were 0.20 V off. The measured values were interpolated or scaled from other doses, and the other elements and quantities are unchecked at this one. Measured with La alone, in other stacks: −55 mV for each 10¹⁴/cm² (Suarez-Segovia et al., IEEE Electron Device Letters), and −0.35 V from a cap of unknown dose (Sato et al., VLSI Symposium 2008). No measured shift was compared for Nb.", "limits": "There is no silicon channel, gate metal or fixed charge, and the layer was put at the interface by hand. The potentials have no explicit long-range electrostatics. PET-MAD's energies favour large dipoles more than r²SCAN's do, so it probably exaggerates differences between layers. The slab's free faces can set its gap. The melt's height is fixed by an assumed volume for each oxide, which the added thickness mostly repeats.", "note": "This is one small glass. Its step scatters from glass to glass by 0.6 to 1.2 V, depending on the layer, so only the mean of many is a prediction. A state's shares are as the DFT code divides it among the atoms, and another division would give other shares.", "zero_of_the_shifts": "The blank only adds HfO₂ to HfO₂, which should shift nothing, yet its vacuum step lies 0.41 ± 0.05 V from that of the stack with no layer, for an unknown cause. So the zero of these shifts is unsure by about that much, and those from the blank were mostly more negative than the measured ones.", "threshold_shift_of_all_cells_V": {"mean": -0.447, "standard_error": 0.075, "cells": 128, "mean_from_the_stack_with_no_layer": -0.037}, "r2SCAN": {"vacuum_step_hafnia_less_silica_eV": -0.284, "slab_gap_eV": 2.664, "highest_filled_state_shares": {"Si": 0.0, "O": 0.96, "Hf": 0.04, "Nb": 0.0, "La": 0.0}, "lowest_empty_state_shares": {"Si": 0.01, "O": 0.33, "Hf": 0.02, "Nb": 0.62, "La": 0.02}, "threshold_shift_V": -1.219, "largest_force_left_eV_per_angstrom": 0.244, "dopants": {"La": {"effective_coordination_number": 5.43, "oxygen_bond_angstrom": 2.44, "share_of_its_oxygens_on_Si": 0.36, "share_of_its_oxygens_on_Hf": 0.46}, "Nb": {"effective_coordination_number": 4.4, "oxygen_bond_angstrom": 1.897, "share_of_its_oxygens_on_Si": 0.12, "share_of_its_oxygens_on_Hf": 0.58}}, "Si_O_Si_bridges": 43, "oxygens_on_one_Si": 10, "O_O_bonds": 0}, "structure_from_the_learned_potentials": {"cell_angstrom": [10.5, 10.5, 31.0], "elements": "Si O O Si O O Si O O O O O O O O O O O Si Si O Si O O O O Si Si O O Si O O Si Si O Si O Si Si O O O O Si Si O O O O O O O Si Si O O O Si Si Si O O Si O O O Si O O O Si O O O O Hf O O O O Hf O O O O Hf O O O O O O Hf O Hf O O Hf O O O O Hf Hf Hf Hf Hf O Hf Hf Hf Hf O Hf Hf Hf O Hf O O O O Hf O Hf O O O O O O O O O O Hf O O Hf O Hf O O O Nb O O O O O O O O O O Nb La Nb La O O Nb O O La La O O O O La O Nb Nb O O La O O", "tags": "001001101000110110010000100110111011001001111000011011011100100101110101111211211112112222121222212212221121211121221122111221112212122211222112111111111111111111111111111111111111", "positions_angstrom": [[9.808, 4.388, 5.925], [6.827, 3.411, 7.719], [0.052, 5.842, 9.652], [0.954, 9.727, 6.373], [6.502, 7.398, 5.377], [5.256, 5.594, 12.412], [3.0, 4.5, 9.09], [2.878, 5.903, 8.281], [9.315, 6.734, 11.859], [0.759, 0.532, 5.387], [5.803, 4.938, 5.929], [9.678, 7.114, 7.381], [4.936, 3.06, 11.712], [4.392, 0.652, 11.398], [9.866, 4.404, 7.54], [2.991, 8.306, 9.184], [8.831, 9.3, 11.75], [4.779, 7.23, 7.214], [6.358, 0.833, 6.361], [8.719, 0.365, 11.139], [8.28, 4.0, 5.531], [10.03, 7.358, 5.818], [0.396, 3.266, 5.433], [7.738, 0.859, 7.26], [6.167, 4.415, 10.068], [0.888, 8.255, 5.692], [6.811, 3.658, 6.123], [8.321, 7.861, 11.247], [3.952, 8.2, 11.618], [4.859, 0.7, 7.077], [10.488, 4.272, 9.073], [1.362, 7.551, 11.236], [9.506, 2.459, 20.964], [3.263, 0.778, 7.511], [5.811, 3.289, 8.942], [5.116, 6.981, 9.693], [3.914, 7.117, 8.557], [10.159, 9.804, 7.395], [5.81, 0.592, 10.562], [6.037, 6.415, 6.572], [4.265, 3.652, 8.538], [0.98, 5.206, 12.106], [5.884, 1.735, 9.441], [3.496, 4.919, 10.612], [5.006, 4.582, 11.205], [0.844, 1.93, 6.238], [7.196, 6.24, 7.731], [6.655, 10.052, 5.38], [10.175, 5.834, 5.251], [9.844, 3.417, 10.268], [9.601, 1.065, 12.261], [2.39, 1.992, 6.801], [2.048, 10.009, 10.972], [5.408, 8.099, 10.817], [7.415, 8.677, 5.774], [8.396, 7.747, 9.678], [1.577, 3.791, 8.969], [3.131, 0.991, 9.122], [9.21, 0.554, 7.906], [8.287, 7.394, 8.149], [2.871, 0.882, 10.71], [6.299, 2.237, 5.516], [8.869, 8.301, 5.13], [2.552, 8.51, 10.736], [10.222, 1.77, 7.437], [7.915, 3.65, 13.49], [7.149, 0.732, 11.447], [7.023, 2.78, 14.56], [7.6, 8.695, 7.416], [9.04, 0.415, 9.546], [2.43, 9.941, 7.041], [0.299, 6.29, 11.176], [6.69, 2.735, 20.91], [1.135, 0.321, 20.039], [6.239, 5.592, 22.114], [6.221, 9.041, 25.859], [4.967, 5.06, 16.7], [2.705, 5.74, 22.279], [2.723, 9.044, 25.861], [9.695, 5.152, 16.687], [0.611, 2.884, 15.513], [5.629, 8.096, 16.467], [9.677, 0.198, 22.155], [4.468, 6.638, 23.857], [0.596, 10.452, 15.266], [7.113, 7.845, 20.607], [4.466, 2.64, 25.433], [9.719, 6.602, 25.818], [0.97, 9.363, 24.048], [2.719, 3.789, 25.87], [6.376, 4.022, 15.476], [6.217, 1.347, 25.804], [3.161, 4.344, 16.423], [2.72, 10.478, 24.327], [0.962, 1.392, 23.848], [6.222, 10.478, 24.331], [4.465, 1.388, 23.847], [0.95, 5.707, 19.908], [9.721, 10.482, 24.334], [9.721, 9.046, 25.866], [8.964, 7.433, 14.891], [4.47, 9.361, 24.042], [7.97, 1.391, 23.852], [4.471, 7.894, 25.437], [0.845, 1.457, 21.728], [7.944, 1.309, 21.686], [0.967, 2.64, 25.438], [0.045, 3.923, 19.918], [6.214, 3.789, 25.86], [2.602, 6.94, 18.824], [8.115, 6.444, 21.66], [0.862, 6.55, 21.746], [7.972, 7.894, 25.438], [9.681, 7.744, 21.5], [6.218, 5.229, 24.337], [2.718, 5.23, 24.343], [4.469, 6.493, 21.682], [4.1, 9.436, 16.095], [0.97, 7.896, 25.443], [9.718, 1.35, 25.808], [3.893, 5.963, 19.918], [2.497, 0.244, 22.235], [4.363, 0.301, 19.776], [9.72, 5.232, 24.344], [7.973, 6.64, 23.856], [2.802, 9.708, 20.593], [9.46, 7.979, 17.92], [6.401, 10.49, 22.143], [7.97, 4.114, 24.051], [7.974, 9.363, 24.045], [9.8, 5.268, 22.201], [2.72, 6.601, 25.814], [7.75, 0.141, 19.929], [2.716, 1.347, 25.799], [0.969, 4.116, 24.056], [6.223, 6.598, 25.808], [6.067, 9.489, 20.442], [5.674, 4.376, 18.436], [4.465, 4.111, 24.046], [7.968, 2.643, 25.438], [9.717, 3.791, 25.87], [0.622, 1.553, 16.985], [1.459, 3.166, 21.014], [0.966, 6.643, 23.86], [3.157, 3.696, 13.722], [3.966, 2.246, 13.125], [2.286, 8.354, 14.246], [2.904, 8.96, 18.578], [1.71, 8.021, 20.595], [2.302, 2.063, 11.626], [8.09, 2.846, 18.379], [0.694, 3.199, 18.161], [8.404, 5.146, 20.01], [5.108, 6.573, 15.021], [6.747, 7.703, 11.731], [1.508, 6.246, 17.348], [2.425, 9.933, 15.092], [9.81, 9.335, 19.796], [4.091, 0.061, 17.86], [7.101, 5.816, 13.917], [7.92, 1.593, 15.218], [5.131, 1.433, 17.337], [1.219, 4.671, 16.298], [4.319, 6.821, 17.486], [5.763, 9.342, 18.183], [2.988, 6.167, 13.477], [0.048, 3.128, 12.536], [5.771, 9.514, 10.086], [7.023, 6.511, 16.786], [1.172, 5.494, 14.709], [9.67, 0.407, 17.584], [8.932, 9.936, 14.476], [3.088, 0.645, 13.891], [8.9, 6.799, 16.661], [7.106, 3.843, 19.489], [2.433, 0.656, 16.967], [4.415, 8.473, 21.221], [7.404, 0.738, 17.454], [5.631, 2.043, 14.03], [7.127, 9.288, 15.765]]}, "structure_after_r2SCAN": {"cell_angstrom": [10.5, 10.5, 31.0], "elements": "Si O O Si O O Si O O O O O O O O O O O Si Si O Si O O O O Si Si O O Si O O Si Si O Si O Si Si O O O O Si Si O O O O O O O Si Si O O O Si Si Si O O Si O O O Si O O O Si O O O O Hf O O O O Hf O O O O Hf O O O O O O Hf O Hf O O Hf O O O O Hf Hf Hf Hf Hf O Hf Hf Hf Hf O Hf Hf Hf O Hf O O O O Hf O Hf O O O O O O O O O O Hf O O Hf O Hf O O O Nb O O O O O O O O O O Nb La Nb La O O Nb O O La La O O O O La O Nb Nb O O La O O", "tags": "001001101000110110010000100110111011001001111000011011011100100101110101111211211112112222121222212212221121211121221122111221112212122211222112111111111111111111111111111111111111", "positions_angstrom": [[9.808, 4.388, 5.925], [6.827, 3.411, 7.719], [0.077, 5.851, 9.645], [0.954, 9.727, 6.373], [6.502, 7.398, 5.377], [5.212, 5.588, 12.393], [2.989, 4.498, 9.082], [2.878, 5.903, 8.281], [9.334, 6.744, 11.854], [0.759, 0.532, 5.387], [5.803, 4.938, 5.929], [9.678, 7.114, 7.381], [4.86, 3.05, 11.631], [4.38, 0.627, 11.377], [9.866, 4.404, 7.54], [2.996, 8.309, 9.175], [8.824, 9.304, 11.707], [4.779, 7.23, 7.214], [6.358, 0.833, 6.361], [8.702, 0.365, 11.136], [8.28, 4.0, 5.531], [10.03, 7.358, 5.818], [0.396, 3.266, 5.433], [7.738, 0.859, 7.26], [6.161, 4.427, 10.063], [0.888, 8.255, 5.692], [6.811, 3.658, 6.123], [8.329, 7.86, 11.248], [3.971, 8.212, 11.607], [4.859, 0.7, 7.077], [10.486, 4.279, 9.074], [1.407, 7.506, 11.242], [9.236, 2.389, 21.169], [3.263, 0.778, 7.511], [5.813, 3.29, 8.948], [5.12, 6.976, 9.686], [3.914, 7.117, 8.557], [10.159, 9.804, 7.395], [5.801, 0.589, 10.547], [6.037, 6.415, 6.572], [4.265, 3.652, 8.538], [0.961, 5.186, 12.117], [5.884, 1.73, 9.422], [3.471, 4.948, 10.595], [4.976, 4.579, 11.182], [0.844, 1.93, 6.238], [7.196, 6.24, 7.731], [6.655, 10.052, 5.38], [10.175, 5.834, 5.251], [9.818, 3.44, 10.25], [9.566, 1.096, 12.238], [2.39, 1.992, 6.801], [2.031, 9.982, 10.956], [5.418, 8.104, 10.798], [7.415, 8.677, 5.774], [8.382, 7.714, 9.678], [1.571, 3.788, 8.938], [3.121, 0.982, 9.114], [9.21, 0.554, 7.906], [8.287, 7.394, 8.149], [2.857, 0.853, 10.699], [6.299, 2.237, 5.516], [8.869, 8.301, 5.13], [2.566, 8.493, 10.734], [10.222, 1.77, 7.437], [7.844, 3.701, 13.483], [7.129, 0.727, 11.443], [6.905, 2.833, 14.506], [7.6, 8.695, 7.416], [9.027, 0.414, 9.537], [2.43, 9.941, 7.041], [0.306, 6.275, 11.178], [6.419, 2.827, 20.992], [0.585, -0.073, 20.185], [5.769, 5.614, 22.24], [5.736, 8.964, 25.967], [4.825, 5.004, 16.662], [2.24, 5.512, 22.369], [2.238, 8.966, 25.969], [9.532, 5.092, 16.553], [0.48, 2.862, 15.192], [5.463, 8.078, 16.603], [9.175, 0.081, 22.254], [3.983, 6.561, 23.965], [0.535, 10.448, 14.982], [6.921, 8.072, 20.796], [3.981, 2.563, 25.541], [9.234, 6.525, 25.926], [0.485, 9.285, 24.156], [2.235, 3.712, 25.978], [6.22, 4.054, 15.403], [5.732, 1.27, 25.912], [3.028, 4.289, 16.353], [2.235, 10.4, 24.435], [0.477, 1.315, 23.956], [5.737, 10.401, 24.439], [3.981, 1.31, 23.955], [0.348, 5.25, 20.037], [9.236, 10.405, 24.442], [9.236, 8.968, 25.974], [8.702, 7.454, 14.93], [3.986, 9.283, 24.15], [7.485, 1.314, 23.96], [3.986, 7.817, 25.545], [0.43, 1.206, 21.814], [7.549, 1.324, 21.807], [0.482, 2.563, 25.546], [-0.177, 3.421, 19.688], [5.73, 3.712, 25.968], [2.477, 6.78, 18.846], [7.653, 6.489, 21.848], [0.402, 6.221, 21.781], [7.488, 7.817, 25.546], [9.395, 7.611, 21.631], [5.733, 5.152, 24.445], [2.233, 5.152, 24.451], [3.978, 6.375, 21.805], [3.898, 9.318, 16.151], [0.485, 7.819, 25.551], [9.233, 1.272, 25.916], [3.63, 5.721, 20.01], [2.055, -0.012, 22.313], [3.854, 0.198, 19.857], [9.235, 5.155, 24.452], [7.488, 6.563, 23.964], [2.328, 9.461, 20.64], [9.373, 7.905, 17.919], [5.959, 10.537, 22.226], [7.486, 4.037, 24.159], [7.489, 9.286, 24.153], [9.199, 5.205, 22.358], [2.235, 6.524, 25.922], [7.32, 0.244, 19.977], [2.231, 1.27, 25.907], [0.484, 4.038, 24.164], [5.738, 6.521, 25.916], [5.641, 9.533, 20.557], [5.55, 4.052, 18.253], [3.98, 4.034, 24.154], [7.483, 2.566, 25.546], [9.232, 3.714, 25.978], [0.407, 1.438, 16.582], [1.253, 2.596, 20.68], [0.481, 6.566, 23.968], [3.11, 3.694, 13.695], [3.894, 2.242, 13.072], [2.241, 8.311, 14.141], [2.615, 8.797, 18.612], [1.487, 7.612, 20.624], [2.268, 2.027, 11.603], [8.254, 3.011, 18.722], [0.574, 2.988, 17.836], [7.661, 5.493, 20.052], [4.986, 6.578, 15.069], [6.746, 7.698, 11.726], [1.291, 5.967, 17.524], [2.36, 9.871, 15.006], [9.185, 9.093, 19.997], [3.766, -0.053, 17.945], [6.981, 5.862, 13.932], [7.714, 1.682, 15.279], [4.805, 1.304, 17.37], [1.086, 4.574, 16.248], [4.172, 6.708, 17.579], [5.451, 9.298, 18.327], [2.913, 6.147, 13.442], [-0.044, 3.132, 12.604], [5.782, 9.511, 10.056], [6.863, 6.472, 16.882], [1.109, 5.571, 14.757], [9.3, 0.401, 16.99], [8.711, 9.977, 14.721], [3.128, 0.626, 13.906], [8.736, 6.739, 16.687], [6.866, 3.913, 19.572], [2.153, 0.474, 16.907], [4.076, 8.343, 21.255], [7.116, 0.924, 17.562], [5.578, 2.064, 13.913], [6.896, 9.359, 16.0]]}, "run_times": ["melt and quench of 2 cells with the learned potential PET-MAD, 64 runs (180 atoms): 2,250 to 5,180 s each on 4 vCPUs (AMD EPYC, Intel Xeon).", "r²SCAN relaxation, 128 runs (180 atoms): 137 to 967 s each on 16 vCPUs (AMD EPYC, Intel Xeon).", "HSE06 single point, 4 runs (180 atoms): 591 to 1,078 s each on 16 vCPUs (AMD EPYC, Intel Xeon)."]}